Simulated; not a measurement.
{"formula": "CuTcBr6", "space_group": "C2/m", "property": "relaxed structure and formation energy", "method": {"name": "r²SCAN+U+rVV10 (U = 3 eV on Cu)", "program": "dft", "known_error": "On oxides, oxysalts and halides of mono- and divalent Cu in our tests, each left out of the fit of its elements' energies, it missed measured formation enthalpies by 0.02 eV per atom on average. Its competing phases and elements may have used any of our builds. Put on one zero, their energies agreed within 0.13 meV per atom in nine of ten, but about one magnetic run in fifty ended in another state."}, "notes": ["A learned potential took the relaxation's first steps, and DFT finished it. No distortion of lower symmetry was looked for, except any that an order of spins or orbitals brings, so the crystal may be unstable against one.", "The hull is built from a list of measured and predicted phases of these elements, in the same method. Most of those were relaxed by a learned potential and then loosely by DFT, which in a few left the potential's cell as it was.", "The energies of the metals with a U, and of O₂, F₂ and Cl₂, each have a shift that is fitted to measured formation enthalpies.", "The density takes Tc's mass number as 98.", "A label such as Br1 counts that element's sites, in the structure's order.", "The formation energy is relative to Cu's fitted energy, hcp Tc and solid Br₂.", "Our list of phases has no other structure of this formula, so none was compared.", "Technetium has no stable isotope, so this crystal is radioactive.", "Its gap is called direct or indirect in the zone of the magnetic cell, which is 4 times as large as the crystal's primitive cell and folds its bands.", "r²SCAN+U+rVV10 can choose the wrong magnetic order, or give one to a crystal that really has none."], "caution": "Some of these results are doubtful; see the notes after them.", "values": {"formation_energy_eV_per_atom": -0.488, "energy_above_hull_meV_per_atom": 35, "band_gap_eV": 0.28, "gap_is_direct": false, "least_direct_gap_eV": 0.3, "density_g_per_cm3": 4.95, "volume_Å3_per_atom": 26.86, "magnetic_order": "antiferromagnetic", "kind_of_order_is_decided_in_this_method": true, "net_moment_μB_per_formula_unit": 0.0, "dimensions_of_bonding": 2, "is_polar": false, "nearest_neighbours_Å": {"Cu–Br": 2.44, "Tc–Br": 2.47}, "neighbours": {"Cu": "6 Br (4 at 2.44 and 2 at 3.04 Å) [CuBr₆ octahedron, uneven bonds]", "Tc": "6 Br (2 at 2.47 and 4 at 2.54 Å) [TcBr₆ octahedron, angles 86 to 94°]", "Br1": "1 Tc at 2.47 Å and 1 Cu at 3.04 Å (Tc–Br–Cu 180°)", "Br2": "1 Cu at 2.44 Å and 1 Tc at 2.54 Å (Cu–Br–Tc 92°)"}, "shortest_distances_of_other_pairs_Å": {"Cu–Tc": 3.58}, "lowest_mixture_of_other_formulas": [{"formula": "TcBr4", "space_group": "Pbca", "share_of_atoms": 0.625, "formation_energy_eV_per_atom": -0.566, "structure_is_from": "the Materials Project"}, {"formula": "CuBr2", "space_group": "C2/m", "share_of_atoms": 0.375, "formation_energy_eV_per_atom": -0.451, "structure_is_from": "the Materials Project"}], "energy_above_that_mixture_meV_per_atom": 35}, "structure": {"cell": {"a": 6.566, "b": 10.886, "c": 6.58, "beta": 113.95}, "sites": [["Cu", "2a", 0, 0, 0], ["Tc", "2d", 0, 0.5, 0.5], ["Br", "4i", 0.2768, 0, 0.7248], ["Br", "8j", 0.2392, 0.1587, 0.2424]], "relaxed_in": "r²SCAN+U+rVV10 (U = 3 eV on Cu)", "before_relaxation": {"source": "a calculated one from the Alexandria database", "space_group": "C2/m", "cell": {"a": 6.907, "b": 12.205, "c": 6.923, "beta": 117.18}, "sites": [["Cu", "2a", 0, 0, 0], ["Tc", "2d", 0, 0.5, 0.5], ["Br", "4i", 0.2904, 0, 0.7103], ["Br", "8j", 0.2412, 0.1434, 0.2423]]}}, "notes_on_the_results": {"notes": ["Through its 6 Br, Cu shares edges with 2 Tc, and corners with 2 Tc. Through its 6 Br, Tc shares edges with 2 Cu, and corners with 2 Cu.", "The strongest bonds, judged by their lengths, form layers, and the shortest contact between those is Br–Br at 3.73 Å.", "Occupations of the d shells' natural orbitals, out of 1 for each spin, with U = 3 eV on Cu: Cu, majority 1.00 × 3, 0.99 × 2 and minority 1.00 × 3, 0.99, 0.59.", "The electrons with a U may settle in several states, and this is the lowest that a search found in this cell.", "The crystal has moments on Tc, which has no U, and in our tests on such compounds so narrow a gap in r²SCAN+U+rVV10 was typically a seventh of HSE06's."]}, "run_times": {"relaxation_and_ground_state": ["The learned potential PET-MAD, first guess at the structure, which DFT may not use (8 atoms): 14 s on 4 vCPUs (Intel Xeon).", "r²SCAN+U+rVV10 single point, 3 runs (8 atoms): from 6 s to 8 s (both of those: 42 k-points, spin-polarised) on 4 vCPUs (AMD EPYC), summing to 21 s.", "r²SCAN+U+rVV10 single point, 30 runs (spin-polarised, light settings): from 4 s (8 atoms, 135 k-points) to 1.8 min (32 atoms, 40 k-points) on 16 vCPUs, summing to 6.1 min.", "r²SCAN+U+rVV10 search for the lowest filling of the orbitals, 2 runs (spin-polarised, light settings): 17 s (8 atoms, 18 k-points) and 20 s (32 atoms, 4 k-points) on 4 vCPUs (AMD EPYC).", "r²SCAN+U+rVV10 relaxation, 7 runs (spin-polarised): from 14 s (8 atoms, 180 k-points, 8 steps) to 1.7 min (32 atoms, 128 k-points, 2 steps) on 16 vCPUs, summing to 5.5 min.", "r²SCAN+U+rVV10 single point with band energies, 3 runs (32 atoms, 128 k-points, spin-polarised): from 42 s (bands at 21 k-points) to 60 s (bands at 47 k-points) on 16 vCPUs (AMD EPYC), summing to 2.6 min.", "Together these used 3.9 vCPU-hours."]}}